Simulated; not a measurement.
{"formula": "RbNa2B6O10Br", "space_group": "Pnma", "property": "Bader charges", "method": {"name": "r²SCAN, with Bader's analysis of the density", "program": "our DFT code", "known_error": "In our tests on over 100 crystals, our DFT code's and VASP's mean charges of an element differed by 0.01 e in the median, and by about 0.3 e at most, in perchlorates, where our DFT code's match a calculation with all the electrons."}, "notes": ["A Bader charge is not an oxidation state: in a salt it's usually smaller, and in an alloy it also counts how the atoms share the space.", "Our own script averages the atoms' charges, and gives any maximum of the density on a bond between two like atoms of a non-metal or metalloid to those atoms.", "The remaining notes are on the crystal's structure and ground state.", "The gap in r²SCAN is typically 20 to 30% too narrow, by our tests."], "values": {"mean_charges_e": {"Rb": 0.88, "Na": 0.9, "B": 2.43, "O": -1.64, "Br": -0.84}, "mean_basin_volumes_Å3": {"Rb": 28.1, "Na": 9.4, "B": 1.4, "O": 15.5, "Br": 45.9}}, "structure": {"cell": {"a": 12.754, "b": 9.521, "c": 8.488}, "sites": [["Rb", "4a", 0, 0, 0], ["Na", "4b", 0, 0, 0.5], ["Na", "4c", 0.2018, 0.25, 0.248], ["B", "4c", 0.17, 0.25, 0.6089], ["B", "4c", 0.4744, 0.25, 0.8021], ["B", "8d", 0.1926, 0.6134, 0.2808], ["B", "8d", 0.235, 0.0116, 0.5333], ["O", "4c", 0.0804, 0.25, 0.7106], ["O", "4c", 0.2692, 0.25, 0.7067], ["O", "8d", 0.0785, 0.6252, 0.3017], ["O", "8d", 0.1719, 0.126, 0.5051], ["O", "8d", 0.2089, 0.4992, 0.1699], ["O", "8d", 0.2468, 0.5932, 0.4274], ["Br", "4c", 0.444, 0.25, 0.2275]], "relaxed_in": "r²SCAN", "starting_structure": "a measured one from the Crystallography Open Database"}, "ground_state": {"method": "r²SCAN", "program": "our DFT code", "energy_above_hull_meV_per_atom": 0, "magnetic_order": "none"}, "run_times": {"this_property": ["Our DFT code, r²SCAN single point with Bader charges (80 atoms, 36 k-points): 64 s on 16 vCPUs (Intel Xeon)."]}}